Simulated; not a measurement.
{"formula": "BaZnOS", "space_group": "Cmcm", "property": "relaxed structure and ground state", "method": {"name": "HSEsol", "program": "dft", "in_general": "The crystal is relaxed with density functional theory in a plane-wave PAW code, using HSEsol, a hybrid of PBEsol with a quarter of exact exchange at short range, with spin. DFT starts from a learned potential's guess (PET-MAD or PET-OMat) where that lies near the starting structure, and from the starting structure too where the guess goes far. A few collinear magnetic orders are tried wherever a moment survives, and the relaxation keeps the starting symmetry unless such an order lowers it. All this is at 0 K, for perfectly ordered crystals, without zero-point energy, spin–orbit coupling, a Hubbard U or long-range dispersion forces. Here r²SCAN relaxes each crystal first and searches its magnetic orders. HSEsol then relaxes it again on a coarser k-mesh, and its energy is corrected to the usual mesh by the change that r²SCAN shows between the two. In HSE06, where we tested it, that leaves an error of about 2 meV per atom in an insulator, and up to 20 in a metal. Where both functionals give a crystal no moments and a gap of over 0.15 eV, and r²SCAN shows that the coarser mesh displaces its structure, that is corrected in the same way.", "caveats": ["HSEsol keeps HSE06's screening length, which HSE06's authors chose partly by its agreement with 13 solids' measured band gaps, and this crystal may have been among them."]}, "structure": {"cell": {"a": 3.918, "b": 12.743, "c": 6.046}, "sites": [["Ba", "4c", 0, 0.3933, 0.25], ["Zn", "4c", 0, 0.098, 0.25], ["O", "4a", 0, 0, 0], ["S", "4c", 0, 0.694, 0.25]], "relaxed_in": "HSEsol", "starting_structure": "a measured one from the Crystallography Open Database", "before_relaxation": {"space_group": "Cmcm", "cell": {"a": 3.962, "b": 12.854, "c": 6.117}, "sites": [["Ba", "4c", 0, 0.3921, 0.25], ["Zn", "4c", 0, 0.0978, 0.25], ["O", "4a", 0, 0, 0], ["S", "4c", 0, 0.6939, 0.25]]}}, "values": {"volume_Å3_per_atom": 18.87, "density_g_per_cm3": 5.52, "formation_energy_eV_per_atom": -1.991, "band_gap_eV": 3.23, "least_direct_gap_eV": 3.7, "magnetic_order": "none"}, "measured": ["Measured at 240 K: a = 3.962 Å, b = 12.854 Å and c = 6.117 Å (Broadley et al., Inorganic Chemistry, 2005; COD 4310117). The relaxed volume is 3.1% smaller. In the measured cell, the relaxed fractional coordinates put every atom within 0.02 Å of its measured place."], "notes_on_the_results": {"notes": ["Relaxed BaZnOS: space group Cmcm, 8 atoms in the primitive cell, 18.87 Å³ per atom, 5.52 g/cm³", "Neighbours: Ba has 4 O at 2.82 Å and 4 S (2 at 3.21 and 2 at 3.22 Å) [1 more S at 3.83 Å]. Zn has 2 O at 1.96 Å (101° apart) and 2 S at 2.31 Å [ZnO₂S₂ tetrahedron, angles 101 to 116°]. O has 2 Zn at 1.96 Å (180° apart) and 4 Ba at 2.82 Å. S has 2 Zn at 2.31 Å (116° apart) and 4 Ba (2 at 3.21 and 2 at 3.22 Å). The shortest Ba–Zn distance is 3.26 Å, Ba–Ba 3.92 Å and Zn–Zn 3.92 Å.", "Formation energy: −1.991 eV per atom, from bcc Ba (space group Im-3m), hcp Zn (space group P6_3/mmc), O₂ molecules and orthorhombic S₈ (space group Fddd).", "Magnetism: no moments.", "r²SCAN had relaxed the crystal to 19.53 Å³ per atom.", "Band gap (HSEsol): 3.23 eV, indirect, from Γ to the zone-boundary point k = (0, 1, 0). The least direct gap is 3.70 eV, at Γ. On this structure r²SCAN's gap is 2.63 eV, and its least direct gap is 3.10 eV. Here k is in the reciprocal axes of the conventional cell."]}, "run_times": {"this_calculation": ["r²SCAN single point, 4 runs (8 atoms): from 6 s (60 k-points, spin-polarised) to 13 s (240 k-points) on 4 vCPUs (Intel Xeon), summing to 37 s.", "r²SCAN relaxation (8 atoms, 60 k-points, 6 steps): 13 s on 4 vCPUs (Intel Xeon).", "HSEsol relaxation (8 atoms, 45 k-points, 6 steps): 1.8 min on 16 vCPUs (Intel Xeon).", "r²SCAN single point with band energies, 2 runs (8 atoms, 60 k-points): 10 s (bands at 8 k-points) and 18 s (bands at 83 k-points) on 4 vCPUs (Intel Xeon).", "HSEsol single point (8 atoms, 72 k-points): 30 s on 16 vCPUs (Intel Xeon).", "Together these used 43 vCPU-minutes."]}}